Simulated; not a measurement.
{"formula": "EuO", "space_group": "Fm-3m", "property": "magnetic ground state among collinear orders", "method": {"name": "r²SCAN", "program": "dft", "known_error": "On compounds whose moments are Eu's in our tests, it told rightly whether a magnet has a net moment or is an antiferromagnet in 40 of 65, gave a net moment to 25 of the 51 antiferromagnets, and gave moments to all 6 that have no magnetic order. Its competing phases and elements may have used one too. Put on one zero, their energies agreed within 0.13 meV per atom in nine of ten, but about one magnetic run in fifty ended in another state."}, "notes": ["The moments are spins alone, and a site's is that within a sphere whose radius is about 0.4 of its atom's shortest bond.", "The polarisation is averaged over about 0.1 eV.", "r²SCAN can make the volume of a compound of divalent Eu 5% too small.", "Going by its formulas, the lowest mixture of competing phases holds more trivalent Eu than the crystal does. r²SCAN binds that ion too weakly, and so puts the crystal too low against that mixture, by up to about 90 meV per atom.", "r²SCAN can choose the wrong magnetic order in a metal."], "caution": "Some of these results are doubtful; see the notes after them.", "structure": {"cell": {"a": 5.047}, "sites": [["Eu", "4a", 0, 0, 0], ["O", "4b", 0.5, 0.5, 0.5]], "relaxed_in": "r²SCAN", "starting_structure": "a measured one from the Crystallography Open Database"}, "values": {"magnetic_order": "ferromagnetic", "kind_of_order_is_decided_in_this_method": true, "net_moment_μB_per_formula_unit": 6.98, "magnetisation_T": 2.53, "site_moments_μB": {"Eu": 6.65, "O": -0.09}, "spin_polarisation_at_fermi_level_percent": 84, "list_of_orders": [{"order": "parallel spins", "energy_meV_per_magnetic_atom": 0}, {"order": "spins opposed in 1/4 of the Eu–Eu pairs at 3.57 Å and half at 5.05 Å", "energy_meV_per_magnetic_atom": 17.1}, {"order": "spins opposed in 1/3 of the Eu–Eu pairs at 3.57 Å and 1/3 at 5.05 Å", "energy_meV_per_magnetic_atom": 23}, {"order": "spins opposed in 2/3 of the Eu–Eu pairs at 3.57 Å and none at 5.05 Å", "energy_meV_per_magnetic_atom": 43}, {"order": "spins opposed in half of the Eu–Eu pairs at 3.57 Å and all at 5.05 Å", "energy_meV_per_magnetic_atom": 50}]}, "measured": ["The measured magnetic order is ferromagnetic, by inelastic neutron scattering, at low temperature (quoted by Achleitner, arXiv:1103.1831, 2011).", "The measured net moment is 7 μB per formula unit, at 5 K, by SQUID magnetometry, on a film (Sutarto et al., arXiv:0902.0330, 2009).", "A real order can be non-collinear, or repeat over a longer distance than any of the few arrangements that are calculated.", "A measured moment includes the orbital part, which a calculation without spin–orbit coupling leaves out.", "Measured: ordered moment 6.9 μB (rock salt, for Eu).", "Measured: saturation magnetisation 2.4 T (extrapolated to 0 K).", "Measured: saturation magnetisation 2.413 T (0 K).", "Measured: saturation moment per atom 3.4 μB (ground state)."], "ground_state": {"method": "r²SCAN", "program": "dft", "energy_above_hull_meV_per_atom": 0}, "notes_on_the_results": {"notes": ["By their coarse meshes of k-points, the list's energies can be several meV off.", "Its volume ends 6% smaller than in the measured structure from which it began, which is beyond the usual error.", "The pairs that O bridges at over 140° are Eu–O–Eu at 5.05 Å (180°).", "This is the lowest state found from six collinear starts. The list's distances and energies, per Eu, are from rougher runs with fewer k-points, on the structure relaxed from parallel spins. With the two compared states relaxed and with the full k-points, the best other state of short period lies 43 meV per Eu higher. An order that turns over less often, as with two layers up and two down, lies closer to parallel spins, at +16.9 meV per Eu with the full k-points, but isn't counted as the best other state. The list leaves out further states, from +54 up.", "It isn't a half-metal: the minority spin has a gap of 3.83 eV, but the Fermi level lies 0.24 eV above it. r²SCAN puts europium's filled 4f states too high, which often closes a gap, and then makes its magnetic order and spin polarisation unreliable. In that functional the crystal's electrons nearly fill whole bands, so the real one may well be a semiconductor."]}}